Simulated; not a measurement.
{"formula": "Er4Sb3", "space_group": "I-43d", "property": "electric field gradients and quadrupole couplings", "method": {"name": "r²SCAN+rVV10", "program": "our DFT code", "known_error": "In our tests on 74 crystals, 83 quadrupole couplings of various elements lay typically 10% from the measured ones, and within 25% four times in five, though small ones can be far off."}, "notes": ["The gradients are for atoms at rest. Vzz is the tensor's principal value of largest size. A coupling is the size of eQVzz/h, for the isotope's tabulated quadrupole moment Q (Stone, IAEA, INDC(NDS)-0833, 2021).", "Spin–orbit coupling is left out, which can move the gradients at and beside Sb. In our tests it moved some heavy elements' by next to nothing, and Bi's in Bi₂Se₃ by over half.", "In our tests on five metals of lanthanides with 4f in the core, each relaxed in both codes, our DFT code's and VASP's gradients at atoms other than the lanthanide and Pt differed by up to a quarter, and small ones and their asymmetries by more.", "Any hyperfine field from the 4f moments of Er is left out.", "The remaining notes are on the crystal's structure and ground state.", "Er is calculated as trivalent, with its 4f electrons held in the core, so their moment and levels are left out. Its PAW file is pslibrary's, regenerated with an added f projector that was set by agreement with VASP.", "The ground state's values with spin–orbit coupling are our DFT code's without it, plus the changes that VASP finds in r²SCAN, since our DFT code can't add it with our PAW files that hold 4f electrons in the core."], "values": {"sites": {"Er": {"Vzz_1e21_V_per_m2": null}, "Sb": {"Vzz_1e21_V_per_m2": 7.95, "asymmetry": 0.0, "Vzz_axis": "along ⟨100⟩", "isotope": "121Sb", "quadrupole_coupling_size_MHz": 104, "highest_NQR_line_MHz": 31.3}}}, "structure": {"cell": {"a": 9.031}, "sites": [["Er", "16c", 0.0727, 0.0727, 0.0727], ["Sb", "12a", 0.375, 0, 0.25]], "relaxed_in": "r²SCAN+rVV10", "starting_structure": "a calculated one from the Materials Project"}, "ground_state": {"method": "r²SCAN+rVV10", "program": "our DFT code", "energy_above_hull_meV_per_atom": 44, "magnetic_order_without_4f_moments": "none"}, "notes_on_the_results": {"notes": ["In 10²¹ V/m², Vzz comes out as −2.29 (asymmetry 0.00) at Er. That isn't given as a value, since the 4f electrons are frozen as a round shell, which leaves out their own gradient.", "Among the atoms of Sb, Vzz lies along 3 different directions.", "By Löwdin's projections, Sb's p orbital along the axis of Vzz holds 1.25 electrons, and the two across it 1.29 each on average. These counts move charge from anions to cations, so they compare only between sites with like neighbours, and to about 0.03 electron. In our tests an imbalance of under 0.2 electron followed the gradient poorly."]}, "run_times": {"this_property": ["Our DFT code, r²SCAN+rVV10 single point with electric field gradients (14 atoms, 8×8×8 k-mesh): 14 s on 16 vCPUs (AMD EPYC).", "Our DFT code, r²SCAN+rVV10 single point with electric field gradients (14 atoms, 7×7×7 k-mesh): 24 s on 4 vCPUs (AMD EPYC).", "Our DFT code, r²SCAN+rVV10 single point (14 atoms, 7×7×7 k-mesh): 50 s on 4 vCPUs (AMD EPYC).", "Together these used 8.7 vCPU-minutes."]}}